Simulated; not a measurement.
{"formula": "AsTe", "space_group": "Fm-3m", "property": "surface energy and work function", "of": {"face": "(1 1 0)", "termination": "AsTe, with AsTe at 2.08 Å beneath it as cut"}, "method": {"name": "r²SCAN+rVV10 on a slab", "program": "dft", "known_error": "In our r²SCAN tests, work functions were 0.2 eV too low on average and up to 0.7 (37 faces of 16 crystals), and five elements' mean surface energies within 21% of measurement; compounds' are untested."}, "notes": ["The surface stress is rough: in our test on one face of a metal, it went from 0.8 to 1.9 N/m with the mesh and the thickness.", "The cut breaks 16.4 As–Te (2.94 Å) bonds per nm², for the two new faces together.", "The slab is bare and stoichiometric. A learned potential (PET-OMat) chose its cut and starting positions, from which r²SCAN+rVV10 relaxed it, with its middle held. A reconstruction may have been missed, and no other thickness was tried.", "The values leave out spin–orbit coupling.", "The remaining notes are on the crystal's structure and ground state.", "A real form can lie above another if it is made at high pressure or temperature. DFT can also misrank two forms, as r²SCAN puts rutile above anatase, and hcp Co above bcc."], "caution": "The crystal's structure or ground state is in some doubt; see the notes after the results.", "values": {"surface_energy_J_per_m2": 0.45, "work_function_eV": 4.5, "tensile_surface_stress_averaged_over_directions_N_per_m": 0.4, "outer_atoms_move_out_from_slab_middle_A": {"As": -0.13, "Te": -0.08}}, "structure": {"cell": {"a": 5.875}, "sites": [["As", "4a", 0, 0, 0], ["Te", "4b", 0.5, 0.5, 0.5]], "relaxed_in": "r²SCAN+rVV10", "starting_structure": "a calculated one from the Materials Project", "slab": {"atoms": 16, "thickness_A": 16.6, "surface_cell": {"a": 4.15, "b": 5.87, "gamma": 90.0}}}, "ground_state": {"method": "r²SCAN+rVV10", "program": "dft", "energy_above_hull_meV_per_atom": 125, "magnetic_order": "none"}, "notes_on_the_results": {"notes": ["Another cut of this face gives 0.5 J/m².", "The remaining notes are on the crystal's structure and ground state.", "Another structure of this formula, one built by analogy with a form of SbTe, in space group P-3m1, whose strongest bonds, judged by their lengths, form layers, lies 88 meV per atom below the crystal."]}, "run_times": {"this_property": ["The learned potential PET-OMat, screening and relaxations of candidate slabs, 3 runs (at most 112 atoms): from 24 s (1 face) to 38 s (7 faces) on 16 vCPUs, summing to 91 s.", "r²SCAN+rVV10 relaxation in a fixed cell, 5 runs (cell with vacuum): from 20 s (10 atoms, 81 k-points, 4 steps) to 3.3 min (32 atoms, 35 k-points, 6 steps) on 16 vCPUs (AMD EPYC), summing to 9.7 min.", "r²SCAN+rVV10 single point, 5 runs: from 12 s (2 atoms, 3,887 k-points) to 1.7 min (4 atoms, 2,240 k-points) on 4 vCPUs (AMD EPYC), summing to 3.8 min.", "r²SCAN+rVV10 single point, 4 runs (cell with vacuum): from 17 s (16 atoms, 130 k-points) to 1.8 min (20 atoms, 104 k-points) on 16 vCPUs, summing to 4.0 min.", "Together these used 4.3 vCPU-hours.", "These runs were for 5 cuts of its faces together."]}}